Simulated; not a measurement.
{"material": "amorphous AlSmO₃ on InAs", "family": "amorphous insulators on silicon, germanium and other cubic channels", "design": {"channel": "InAs", "host": "Sm", "guest": "Al", "share": 0.5, "nitrogen": 0}, "what": "one cell of amorphous AlSmO₃", "formula": "Al21Sm21O63", "method": "Quenched from the melt with the learned potential PET-MAD, which also gave the vibrations, and relaxed with its cell in r²SCAN (our DFT code). The gap with vibrations is from one snapshot, so its difference from the gap at rest is noisy. A gap is at Γ. It passes over one filled level for every 20 anions, and up to as many empty ones that are spread over fewer than ten atoms. The optical permittivity is from r²SCAN in VASP.", "check_against_measurements": {"summary": "This method failed its check, against internal photoemission from one group on 12 channels and photoemission from seven groups on silicon. Between channels, a change in the insulator's conduction edge over the channel's valence edge was 0.68 eV off (root mean square), where 0.5 was allowed and predicting no change gives 0.70. A change of insulator was 0.69 eV off for electrons, against 0.64, and 0.87 for holes, against 0.92. Without silica, both were about twice as far off as predicting no change. Against internal photoemission, the conduction edges of insulators other than silica lay 0.5 eV too low on silicon, on average, and 0.5 eV too high on germanium. Barriers for holes were 0.7 eV too high on average, and Al₂O₃'s and HfO₂'s on silicon 0.9 to 2.3 eV too high. Nine of the alloy channels weren't compared, SiGe among them. The channel's gap, which the barrier for electrons subtracts, is unchecked, as are the density, the permittivity and the bonds.", "properties": {}}, "known_limit": "Where our DFT code holds a lanthanide's 4f shell in the core, it uses pslibrary's PAW files with an added f projector. That projector was set by agreement with VASP, so a repeat in VASP isn't wholly independent.", "caveats": ["The learned potential treated Sm as Y. DFT has Sm with its 4f shell in the core, so the edges leave out any 4f levels.", "By our own rule, a cell is partly crystallised if its cations' strongest Bragg peak is over half a perfect crystal's. Glassy ones have 0.15 to 0.4 of it, and some lie between.", "The hybrid's gaps of these glasses can miss those of real films by about 2 eV either way. Silica's is 9.9 eV against a measured 8.9 (Afanas'ev and Stesmans, 2000)."], "quench_ps": 14.1, "partly_crystallised": false, "density_g_cm3": 5.117, "optical_permittivity_zz": 3.26, "gap_ev": {"r2scan": 4.1, "hse06": 5.116, "dielectric_dependent_pbe0": 6.372, "dielectric_dependent_pbe0_with_vibrations": 6.161}, "cations": {"Al": {"anions_around": 4.095, "median_bond_angstrom": 1.766}, "Sm": {"anions_around": 6.286, "median_bond_angstrom": 2.372}}, "largest_force_left_ev_angstrom": 0.052, "structure_from_learned_potential": {"lattice_angstrom": [[11.411, 0.0, 0.0], [0.0, 11.411, 0.0], [0.0, 0.0, 11.411]], "sites_fractional": [["O", 0.9217, 0.6712, 0.3694], ["Sm", 0.9252, 0.1171, 0.6799], ["O", 0.9127, 0.8717, 0.9222], ["O", 0.789, 0.1657, 0.5546], ["O", 0.3562, 0.3489, 0.7692], ["O", 0.1053, 0.6228, 0.203], ["Al", 0.3285, 0.6493, 0.9969], ["Al", 0.9175, 0.387, 0.7105], ["Sm", 0.4339, 0.9469, 0.104], ["Al", 0.5479, 0.2293, 0.9858], ["Al", 0.4381, 0.2252, 0.731], ["Al", 0.5922, 0.6503, 0.4865], ["Al", 0.2049, 0.5722, 0.4759], ["O", 0.4438, 0.3458, 0.9978], ["O", 0.3435, 0.5933, 0.1396], ["O", 0.2051, 0.732, 0.9718], ["Al", 0.8913, 0.8415, 0.7721], ["O", 0.6002, 0.0691, 0.4407], ["O", 0.5787, 0.7438, 0.7614], ["Sm", 0.083, 0.2354, 0.076], ["O", 0.3997, 0.0379, 0.2841], ["O", 0.0714, 0.4882, 0.4241], ["Sm", 0.3395, 0.3965, 0.1441], ["Al", 0.0072, 0.5631, 0.3081], ["O", 0.2744, 0.6623, 0.3693], ["O", 0.0006, 0.3004, 0.6091], ["O", 0.6166, 0.6298, 0.9891], ["O", 0.5607, 0.5738, 0.3571], ["O", 0.6527, 0.3109, 0.4307], ["Sm", 0.1628, 0.8589, 0.6353], ["Sm", 0.9408, 0.0514, 0.277], ["Al", 0.8281, 0.3826, 0.1526], ["O", 0.0146, 0.489, 0.78], ["Sm", 0.711, 0.9093, 0.529], ["O", 0.5366, 0.1235, 0.0938], ["O", 0.3311, 0.5339, 0.8996], ["O", 0.2944, 0.9177, 0.5064], ["O", 0.8557, 0.6876, 0.7658], ["Al", 0.2879, 0.8393, 0.8806], ["O", 0.8669, 0.2663, 0.7943], ["Sm", 0.4825, 0.4109, 0.4572], ["O", 0.9035, 0.3017, 0.0413], ["Sm", 0.9368, 0.6564, 0.569], ["Sm", 0.1804, 0.4162, 0.847], ["O", 0.7697, 0.0515, 0.2035], ["Sm", 0.0766, 0.868, 0.0366], ["O", 0.26, 0.8331, 0.1937], ["Al", 0.8688, 0.7985, 0.2965], ["O", 0.9821, 0.623, 0.9908], ["O", 0.2382, 0.2423, 0.1946], ["Al", 0.8088, 0.2386, 0.9351], ["O", 0.3405, 0.817, 0.7334], ["O", 0.7972, 0.4921, 0.8684], ["Sm", 0.6865, 0.5745, 0.715], ["O", 0.6185, 0.888, 0.9653], ["O", 0.4193, 0.767, 0.958], ["O", 0.7289, 0.7088, 0.5376], ["O", 0.7529, 0.7722, 0.2014], ["O", 0.5794, 0.4673, 0.8368], ["O", 0.8356, 0.4731, 0.6088], ["Al", 0.2437, 0.6845, 0.2203], ["O", 0.959, 0.867, 0.1915], ["O", 0.2885, 0.4449, 0.4964], ["O", 0.0048, 0.2119, 0.3767], ["O", 0.5176, 0.2389, 0.6008], ["O", 0.772, 0.0897, 0.932], ["Al", 0.6773, 0.4782, 0.9669], ["Sm", 0.3789, 0.8352, 0.3586], ["Al", 0.6418, 0.1924, 0.5248], ["Sm", 0.2072, 0.0792, 0.8197], ["O", 0.8533, 0.9134, 0.4013], ["O", 0.53, 0.1734, 0.8431], ["Al", 0.9178, 0.5838, 0.863], ["Sm", 0.615, 0.6523, 0.1876], ["O", 0.7963, 0.2848, 0.2634], ["Al", 0.0489, 0.5343, 0.0885], ["O", 0.0961, 0.0555, 0.6633], ["Al", 0.343, 0.181, 0.2909], ["O", 0.5059, 0.7782, 0.513], ["O", 0.1463, 0.8953, 0.8316], ["O", 0.2997, 0.1967, 0.4374], ["Al", 0.478, 0.8182, 0.6648], ["Sm", 0.7866, 0.9251, 0.0642], ["O", 0.7192, 0.4845, 0.1198], ["Al", 0.5654, 0.7509, 0.9146], ["O", 0.5053, 0.809, 0.2157], ["O", 0.1346, 0.6654, 0.5749], ["O", 0.5548, 0.5369, 0.5842], ["O", 0.7921, 0.9527, 0.7105], ["O", 0.1401, 0.2394, 0.8954], ["O", 0.315, 0.977, 0.9544], ["Sm", 0.145, 0.2971, 0.4782], ["O", 0.9724, 0.8301, 0.6407], ["O", 0.6788, 0.3108, 0.9823], ["O", 0.5443, 0.9603, 0.6535], ["Sm", 0.4064, 0.0634, 0.5264], ["Sm", 0.8535, 0.3202, 0.4464], ["Al", 0.439, 0.4331, 0.8665], ["O", 0.1547, 0.4323, 0.0432], ["O", 0.0415, 0.0573, 0.1013], ["O", 0.4491, 0.3014, 0.2769], ["Sm", 0.6329, 0.1711, 0.2612], ["O", 0.3399, 0.1164, 0.6959], ["O", 0.9537, 0.4675, 0.1988], ["Sm", 0.6382, 0.0116, 0.82]]}, "structure_after_r2scan": {"lattice_angstrom": [[12.106, 0.056, 0.122], [0.056, 11.081, 0.172], [0.122, 0.172, 11.451]], "sites_fractional": [["O", 0.913, 0.6445, 0.3535], ["Sm", 0.9344, 0.1005, 0.6441], ["O", 0.9087, 0.8897, 0.9138], ["O", 0.7817, 0.1708, 0.5482], ["O", 0.3822, 0.3568, 0.7567], ["O", 0.1001, 0.6326, 0.1966], ["Al", 0.3278, 0.6518, 0.0021], ["Al", 0.9209, 0.3851, 0.718], ["Sm", 0.4186, 0.9519, 0.1257], ["Al", 0.5559, 0.2172, 0.9744], ["Al", 0.4542, 0.226, 0.7172], ["Al", 0.5846, 0.6416, 0.501], ["Al", 0.1639, 0.551, 0.4922], ["O", 0.4544, 0.3309, 0.9849], ["O", 0.3336, 0.5968, 0.1467], ["O", 0.2105, 0.7363, 0.9733], ["Al", 0.8854, 0.8538, 0.7701], ["O", 0.6078, 0.077, 0.4239], ["O", 0.5717, 0.7455, 0.7757], ["Sm", 0.0829, 0.2554, 0.0599], ["O", 0.3924, 0.0591, 0.293], ["O", 0.0628, 0.4649, 0.4107], ["Sm", 0.3352, 0.3994, 0.1116], ["Al", 0.0102, 0.5489, 0.2937], ["O", 0.2555, 0.6131, 0.3791], ["O", 0.9932, 0.3011, 0.6152], ["O", 0.5889, 0.6072, 0.0096], ["O", 0.5253, 0.5928, 0.3722], ["O", 0.6509, 0.3236, 0.4056], ["Sm", 0.1699, 0.867, 0.6345], ["Sm", 0.9396, 0.0592, 0.2747], ["Al", 0.8466, 0.3795, 0.1472], ["O", 0.0047, 0.4856, 0.7951], ["Sm", 0.6978, 0.9133, 0.5179], ["O", 0.5443, 0.1126, 0.0896], ["O", 0.3488, 0.532, 0.9083], ["O", 0.3044, 0.9064, 0.5015], ["O", 0.8633, 0.6973, 0.7569], ["Al", 0.2906, 0.8499, 0.8869], ["O", 0.8615, 0.2572, 0.7903], ["Sm", 0.4775, 0.3989, 0.4502], ["O", 0.8972, 0.291, 0.0308], ["Sm", 0.9198, 0.6986, 0.5522], ["Sm", 0.1968, 0.4437, 0.801], ["O", 0.7693, 0.0498, 0.2146], ["Sm", 0.0612, 0.8678, 0.023], ["O", 0.2687, 0.8223, 0.2225], ["Al", 0.866, 0.7844, 0.2929], ["O", 0.9849, 0.6508, 0.9804], ["O", 0.2343, 0.2506, 0.1947], ["Al", 0.8038, 0.2311, 0.9302], ["O", 0.3418, 0.8211, 0.7412], ["O", 0.7926, 0.514, 0.8909], ["Sm", 0.6949, 0.5699, 0.7161], ["O", 0.6245, 0.8635, 0.9756], ["O", 0.4157, 0.7715, 0.9654], ["O", 0.715, 0.7024, 0.5328], ["O", 0.7462, 0.7678, 0.2168], ["O", 0.5906, 0.4623, 0.8426], ["O", 0.8425, 0.4778, 0.6172], ["Al", 0.2331, 0.6725, 0.2333], ["O", 0.9438, 0.8644, 0.1863], ["O", 0.2085, 0.4404, 0.5942], ["O", 0.9948, 0.1653, 0.435], ["O", 0.531, 0.2399, 0.5869], ["O", 0.7539, 0.084, 0.9355], ["Al", 0.6753, 0.4713, 0.9783], ["Sm", 0.3843, 0.777, 0.3773], ["Al", 0.6485, 0.2018, 0.5063], ["Sm", 0.2278, 0.0986, 0.8131], ["O", 0.8642, 0.8759, 0.4188], ["O", 0.5362, 0.1677, 0.8314], ["Al", 0.9154, 0.5914, 0.8647], ["Sm", 0.6134, 0.6444, 0.2013], ["O", 0.8405, 0.2766, 0.2663], ["Al", 0.0595, 0.5553, 0.0696], ["O", 0.1256, 0.0842, 0.6408], ["Al", 0.3441, 0.2068, 0.2885], ["O", 0.5023, 0.7673, 0.5361], ["O", 0.1562, 0.9106, 0.8329], ["O", 0.3271, 0.2401, 0.4384], ["Al", 0.4756, 0.8191, 0.6784], ["Sm", 0.7778, 0.9226, 0.0692], ["O", 0.7269, 0.4683, 0.1303], ["Al", 0.554, 0.7378, 0.9293], ["O", 0.5065, 0.8102, 0.2314], ["O", 0.1053, 0.6786, 0.5592], ["O", 0.5635, 0.5147, 0.5891], ["O", 0.7794, 0.9429, 0.6986], ["O", 0.154, 0.2646, 0.8793], ["O", 0.322, 0.9886, 0.9536], ["Sm", 0.1509, 0.2512, 0.5189], ["O", 0.9789, 0.8785, 0.6516], ["O", 0.6792, 0.3019, 0.9873], ["O", 0.5408, 0.9611, 0.6478], ["Sm", 0.4195, 0.06, 0.5026], ["Sm", 0.872, 0.3317, 0.4553], ["Al", 0.4535, 0.4324, 0.8618], ["O", 0.1593, 0.4557, 0.0223], ["O", 0.0453, 0.0646, 0.1018], ["O", 0.448, 0.3201, 0.2567], ["Sm", 0.6446, 0.1927, 0.2404], ["O", 0.3517, 0.1287, 0.6758], ["O", 0.9698, 0.4646, 0.1708], ["Sm", 0.6353, 0.9926, 0.8192]]}, "run_times": ["r²SCAN and HSE06 on the channel's crystal in our DFT code (8 atoms): 52 s on 16 vCPUs (AMD EPYC).", "melt, quench and vibrations of the glass with PET-MAD, 6 runs (105 atoms): 2,243 to 2,611 s each on 4 vCPUs (AMD EPYC).", "r²SCAN relaxation of the glass in our DFT code, 6 runs (105 atoms): 200 to 678 s each on 16 vCPUs (AMD EPYC, Intel Xeon).", "levels of the glass in our DFT code, once with HSE06 and twice with dielectric-dependent PBE0, 6 runs (105 atoms): 163 to 250 s each on 16 vCPUs (AMD EPYC).", "melt and quench of the insulator on the channel with PET-MAD, 10 runs (260 atoms): 699 to 1,397 s each on 16 vCPUs (AMD EPYC, Intel Xeon).", "r²SCAN relaxation of the stack in our DFT code, 10 runs (260 atoms): 432 to 1,750 s each on 16 vCPUs (AMD EPYC, Intel Xeon)."]}